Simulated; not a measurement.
{"material": "amorphous Hf₀.₆La₀.₄O₁.₈ on Ge", "family": "amorphous insulators on silicon, germanium and other cubic channels", "design": {"channel": "Ge", "host": "Hf", "guest": "La", "share": 0.4, "nitrogen": 0}, "what": "one cell of amorphous Hf₀.₆La₀.₄O₁.₈", "formula": "Hf21La14O63", "method": "Quenched from the melt with the learned potential PET-MAD, which also gave the vibrations, and relaxed with its cell in r²SCAN (our DFT code). The gap with vibrations is from one snapshot, so its difference from the gap at rest is noisy. A gap is at Γ. It passes over one filled level for every 20 anions, and up to as many empty ones that are spread over fewer than ten atoms. The optical permittivity is from r²SCAN in VASP.", "check_against_measurements": {"summary": "This method failed its check, against internal photoemission from one group on 12 channels and photoemission from seven groups on silicon. Between channels, a change in the insulator's conduction edge over the channel's valence edge was 0.68 eV off (root mean square), where 0.5 was allowed and predicting no change gives 0.70. A change of insulator was 0.69 eV off for electrons, against 0.64, and 0.87 for holes, against 0.92. Without silica, both were about twice as far off as predicting no change. Against internal photoemission, the conduction edges of insulators other than silica lay 0.5 eV too low on silicon, on average, and 0.5 eV too high on germanium. Barriers for holes were 0.7 eV too high on average, and Al₂O₃'s and HfO₂'s on silicon 0.9 to 2.3 eV too high. Nine of the alloy channels weren't compared, SiGe among them. The channel's gap, which the barrier for electrons subtracts, is unchecked, as are the density, the permittivity and the bonds.", "properties": {}}, "caveats": ["By our own rule, a cell is partly crystallised if its cations' strongest Bragg peak is over half a perfect crystal's. Glassy ones have 0.15 to 0.4 of it, and some lie between.", "The hybrid's gaps of these glasses can miss those of real films by about 2 eV either way. Silica's is 9.9 eV against a measured 8.9 (Afanas'ev and Stesmans, 2000)."], "quench_ps": 14.1, "partly_crystallised": false, "density_g_cm3": 7.894, "optical_permittivity_zz": 4.172, "gap_ev": {"r2scan": 4.372, "hse06": 5.464, "dielectric_dependent_pbe0": 6.117, "dielectric_dependent_pbe0_with_vibrations": 5.857}, "cations": {"Hf": {"anions_around": 6.095, "median_bond_angstrom": 2.089}, "La": {"anions_around": 7.286, "median_bond_angstrom": 2.509}}, "largest_force_left_ev_angstrom": 0.04, "structure_from_learned_potential": {"lattice_angstrom": [[11.191, 0.0, 0.0], [0.0, 11.191, 0.0], [0.0, 0.0, 11.191]], "sites_fractional": [["O", 0.843, 0.6889, 0.4163], ["La", 0.431, 0.3799, 0.566], ["O", 0.1129, 0.4811, 0.3455], ["O", 0.8493, 0.3603, 0.0715], ["Hf", 0.2261, 0.3676, 0.2484], ["La", 0.1275, 0.2351, 0.6043], ["O", 0.4012, 0.3783, 0.3462], ["La", 0.0186, 0.5317, 0.0832], ["O", 0.3095, 0.5628, 0.5165], ["O", 0.1884, 0.0336, 0.5205], ["Hf", 0.257, 0.0955, 0.185], ["O", 0.3332, 0.6244, 0.2876], ["O", 0.7651, 0.1005, 0.3586], ["O", 0.3334, 0.2091, 0.5707], ["O", 0.2494, 0.8024, 0.4408], ["Hf", 0.1748, 0.5562, 0.632], ["Hf", 0.5891, 0.055, 0.3166], ["Hf", 0.3676, 0.0613, 0.487], ["O", 0.7239, 0.1193, 0.6709], ["Hf", 0.8944, 0.7599, 0.5722], ["O", 0.8162, 0.6326, 0.1151], ["O", 0.3971, 0.0557, 0.3069], ["La", 0.9929, 0.0555, 0.3629], ["Hf", 0.7944, 0.7282, 0.9594], ["O", 0.3272, 0.2585, 0.1355], ["O", 0.0694, 0.6574, 0.5199], ["O", 0.8149, 0.8872, 0.8738], ["O", 0.0971, 0.1463, 0.7876], ["O", 0.8383, 0.5482, 0.8997], ["La", 0.5962, 0.9466, 0.7017], ["O", 0.4922, 0.8465, 0.8662], ["O", 0.8601, 0.1635, 0.8974], ["Hf", 0.7001, 0.2406, 0.8078], ["O", 0.524, 0.6844, 0.6656], ["O", 0.4246, 0.9242, 0.5808], ["O", 0.5716, 0.3345, 0.716], ["O", 0.8147, 0.3567, 0.7228], ["O", 0.6125, 0.0985, 0.8916], ["O", 0.3519, 0.0174, 0.038], ["La", 0.449, 0.7296, 0.4545], ["Hf", 0.7128, 0.4839, 0.057], ["Hf", 0.0469, 0.8498, 0.1214], ["Hf", 0.1796, 0.652, 0.3588], ["O", 0.2514, 0.3993, 0.6891], ["O", 0.0378, 0.3795, 0.9035], ["O", 0.2331, 0.4832, 0.0951], ["La", 0.7773, 0.0187, 0.0347], ["O", 0.9295, 0.1408, 0.5575], ["Hf", 0.751, 0.2017, 0.5094], ["La", 0.9043, 0.4925, 0.4503], ["O", 0.7709, 0.872, 0.6246], ["O", 0.0013, 0.8921, 0.4935], ["O", 0.0321, 0.4317, 0.6126], ["O", 0.1796, 0.2003, 0.3171], ["O", 0.2477, 0.7201, 0.6913], ["O", 0.5826, 0.5963, 0.3653], ["O", 0.136, 0.9664, 0.2253], ["La", 0.9179, 0.0206, 0.7341], ["Hf", 0.5, 0.9053, 0.0389], ["O", 0.2172, 0.9286, 0.7612], ["O", 0.0933, 0.5873, 0.7999], ["O", 0.5584, 0.1225, 0.4825], ["Hf", 0.2228, 0.0608, 0.888], ["O", 0.6789, 0.8326, 0.0586], ["O", 0.1035, 0.9232, 0.9623], ["O", 0.1412, 0.1418, 0.0349], ["O", 0.9904, 0.7294, 0.9795], ["Hf", 0.3974, 0.7083, 0.7943], ["La", 0.5019, 0.2231, 0.0339], ["O", 0.5838, 0.0405, 0.1311], ["O", 0.0896, 0.7006, 0.2101], ["O", 0.3397, 0.2005, 0.8755], ["O", 0.2763, 0.7276, 0.9377], ["O", 0.5988, 0.8876, 0.363], ["La", 0.3966, 0.6138, 0.0928], ["O", 0.6591, 0.355, 0.4661], ["Hf", 0.807, 0.2769, 0.2358], ["O", 0.0175, 0.8196, 0.7069], ["La", 0.7172, 0.7459, 0.2665], ["O", 0.8911, 0.893, 0.1813], ["O", 0.7554, 0.4542, 0.2517], ["O", 0.4572, 0.795, 0.1578], ["O", 0.4156, 0.5423, 0.8508], ["O", 0.8864, 0.2921, 0.3937], ["Hf", 0.9417, 0.4752, 0.7714], ["Hf", 0.992, 0.24, 0.0154], ["La", 0.6427, 0.5276, 0.7596], ["Hf", 0.5742, 0.4257, 0.3123], ["O", 0.8507, 0.5986, 0.6555], ["Hf", 0.1621, 0.8662, 0.5838], ["O", 0.5475, 0.4642, 0.1326], ["O", 0.6387, 0.6232, 0.9472], ["O", 0.6478, 0.3587, 0.9383], ["O", 0.6285, 0.2483, 0.2292], ["Hf", 0.1252, 0.774, 0.851], ["O", 0.9036, 0.1462, 0.1535], ["La", 0.2599, 0.3857, 0.8949], ["O", 0.0642, 0.3389, 0.1528]]}, "structure_after_r2scan": {"lattice_angstrom": [[11.076, 0.135, -0.452], [0.135, 11.397, 0.245], [-0.452, 0.245, 11.192]], "sites_fractional": [["O", 0.8299, 0.6869, 0.4119], ["La", 0.4156, 0.3849, 0.562], ["O", 0.1384, 0.4736, 0.3343], ["O", 0.851, 0.3723, 0.0794], ["Hf", 0.2366, 0.3527, 0.247], ["La", 0.1083, 0.2407, 0.5896], ["O", 0.4095, 0.3807, 0.3376], ["La", 0.0149, 0.5275, 0.1064], ["O", 0.3012, 0.5661, 0.5267], ["O", 0.1744, 0.032, 0.509], ["Hf", 0.2637, 0.0895, 0.1722], ["O", 0.3438, 0.6441, 0.3074], ["O", 0.7637, 0.1026, 0.3404], ["O", 0.3241, 0.2122, 0.555], ["O", 0.2435, 0.7968, 0.4521], ["Hf", 0.1712, 0.5583, 0.6437], ["Hf", 0.5928, 0.0244, 0.3231], ["Hf", 0.343, 0.0716, 0.4665], ["O", 0.7283, 0.1294, 0.6782], ["Hf", 0.8841, 0.7654, 0.5615], ["O", 0.8142, 0.6301, 0.1102], ["O", 0.4064, 0.0383, 0.3004], ["La", 0.9942, 0.0385, 0.3483], ["Hf", 0.79, 0.732, 0.9547], ["O", 0.3313, 0.2532, 0.1262], ["O", 0.0624, 0.6436, 0.5148], ["O", 0.7982, 0.8926, 0.8678], ["O", 0.0914, 0.1531, 0.7722], ["O", 0.8351, 0.5546, 0.8994], ["La", 0.5973, 0.9584, 0.6984], ["O", 0.4929, 0.8574, 0.8627], ["O", 0.8603, 0.1676, 0.9041], ["Hf", 0.7008, 0.2487, 0.8054], ["O", 0.5127, 0.6866, 0.6745], ["O", 0.4176, 0.9388, 0.569], ["O", 0.5715, 0.349, 0.7041], ["O", 0.8133, 0.3709, 0.7367], ["O", 0.6135, 0.1101, 0.8882], ["O", 0.3519, 0.0123, 0.0352], ["La", 0.4528, 0.7377, 0.4645], ["Hf", 0.7047, 0.4885, 0.0485], ["Hf", 0.0579, 0.8478, 0.1146], ["Hf", 0.1843, 0.6415, 0.3733], ["O", 0.2505, 0.3981, 0.6902], ["O", 0.0358, 0.3832, 0.9173], ["O", 0.2299, 0.4736, 0.0987], ["La", 0.7786, 0.0195, 0.0374], ["O", 0.9274, 0.1132, 0.5583], ["Hf", 0.755, 0.1794, 0.5028], ["La", 0.8624, 0.4879, 0.4688], ["O", 0.7674, 0.8809, 0.6133], ["O", 0.9983, 0.8783, 0.4775], ["O", 0.0234, 0.4353, 0.6279], ["O", 0.2142, 0.18, 0.3196], ["O", 0.248, 0.7207, 0.7039], ["O", 0.5914, 0.5729, 0.4072], ["O", 0.1492, 0.9628, 0.2159], ["La", 0.9221, 0.0155, 0.7454], ["Hf", 0.5033, 0.9004, 0.0363], ["O", 0.2074, 0.9336, 0.7579], ["O", 0.0997, 0.5876, 0.8091], ["O", 0.5793, 0.1033, 0.4793], ["Hf", 0.2181, 0.0626, 0.8803], ["O", 0.6841, 0.8332, 0.0575], ["O", 0.0896, 0.9268, 0.9473], ["O", 0.1373, 0.1414, 0.0234], ["O", 0.9921, 0.7284, 0.977], ["Hf", 0.4062, 0.7062, 0.8118], ["La", 0.5042, 0.2137, 0.0252], ["O", 0.5889, 0.0344, 0.1341], ["O", 0.1066, 0.6973, 0.2066], ["O", 0.3344, 0.1962, 0.8721], ["O", 0.2864, 0.7518, 0.9474], ["O", 0.6114, 0.8626, 0.3713], ["La", 0.3677, 0.6221, 0.1099], ["O", 0.6791, 0.3395, 0.4594], ["Hf", 0.815, 0.2837, 0.2417], ["O", 0.0153, 0.8154, 0.6989], ["La", 0.6878, 0.71, 0.2529], ["O", 0.9108, 0.8992, 0.175], ["O", 0.7713, 0.4607, 0.2677], ["O", 0.4797, 0.7855, 0.158], ["O", 0.3927, 0.5455, 0.8798], ["O", 0.9071, 0.2839, 0.4039], ["Hf", 0.9436, 0.4845, 0.7817], ["Hf", 0.987, 0.244, 0.023], ["La", 0.6514, 0.5344, 0.7454], ["Hf", 0.5814, 0.4265, 0.3142], ["O", 0.8417, 0.6083, 0.6555], ["Hf", 0.161, 0.8671, 0.5832], ["O", 0.5646, 0.5255, 0.1503], ["O", 0.6324, 0.6349, 0.9249], ["O", 0.6401, 0.3649, 0.9357], ["O", 0.6336, 0.2845, 0.201], ["Hf", 0.1249, 0.7739, 0.8519], ["O", 0.9018, 0.152, 0.1573], ["La", 0.2537, 0.3827, 0.902], ["O", 0.0676, 0.3246, 0.1655]]}, "run_times": ["r²SCAN and HSE06 on the channel's crystal in our DFT code (8 atoms): 44 s on 16 vCPUs (Intel Xeon).", "melt, quench and vibrations of the glass with PET-MAD, 6 runs (98 atoms): 1,473 to 1,861 s each on 4 vCPUs (AMD EPYC).", "r²SCAN relaxation of the glass in our DFT code, 6 runs (98 atoms): 194 to 507 s each on 16 vCPUs (AMD EPYC, Intel Xeon).", "levels of the glass in our DFT code, once with HSE06 and twice with dielectric-dependent PBE0, 6 runs (98 atoms): 481 to 1,260 s each on 16 vCPUs (AMD EPYC, Intel Xeon).", "melt and quench of the insulator on the channel with PET-MAD, 10 runs (216 atoms): 519 to 1,538 s each on 16 vCPUs (AMD EPYC, Intel Xeon).", "r²SCAN relaxation of the stack in our DFT code, 10 runs (216 atoms): 278 to 706 s each on 16 vCPUs (AMD EPYC, Intel Xeon)."]}